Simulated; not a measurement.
{"formula": "Ba6As2PN", "space_group": "P2_1/c", "property": "surface energy and band edges", "of": {"face": "(0 1 1)", "terminations": ["half a plane of Ba, with BaAs at 0.36 Å beneath it as cut", "half a plane of Ba, with Ba at 0.36 Å beneath it as cut"]}, "method": {"name": "r²SCAN+rVV10 on a slab, with HSE06 for the band edges that are marked so", "program": "dft", "known_error": "In our tests on ten faces, ionisation energies were on average 0.4 eV off in HSE06 and 0.8 in r²SCAN, and up to 1.1 and 1.7 too low (MgO), and seven faces' affinities 0.3 and 0.4 eV off on average, and up to 0.9 and 1.2; the surface energy is untested."}, "notes": ["The band edges given are the crystal's own.", "The surface stress is rough: in our test on one face of a metal, it went from 0.8 to 1.9 N/m with the mesh and the thickness.", "The cut leaves half of one plane on each side, and a face that ends in a whole plane can have very different values.", "The slab's two sides differ, so its energy and stress are their means, and any pair of numbers is in the order of the terminations.", "The slab is bare and stoichiometric. A learned potential (PET-OMat) chose its cut and starting positions, from which r²SCAN+rVV10 relaxed it, with its middle held. A reconstruction may have been missed."], "caution": "Some of these results are doubtful; see the notes after them.", "values": {"mean_surface_energy_J_per_m2": 0.72, "ionisation_energy_eV": [2.35, 2.73], "electron_affinity_eV": [1.53, 1.91], "ionisation_energy_hse06_eV": [2.42, 3.02], "electron_affinity_hse06_eV": [1.18, 1.79], "work_function_eV": [2.39, 2.77], "mean_tensile_surface_stress_averaged_over_directions_N_per_m": 0.5, "outer_atoms_move_out_from_slab_middle_A": [{"Ba": 0.27}, {"Ba": -0.38}]}, "structure": {"cell": {"a": 7.675, "b": 8.227, "c": 13.433, "beta": 124.48}, "sites": [["Ba", "4e", 0.1498, 0.0526, 0.2667], ["Ba", "4e", 0.2643, 0.6768, 0.0571], ["Ba", "4e", 0.3901, 0.205, 0.0634], ["As", "4e", 0.2749, 0.0733, 0.75], ["P", "2a", 0, 0, 0], ["N", "2d", 0.5, 0, 0.5]], "relaxed_in": "r²SCAN+rVV10", "starting_structure": "a calculated one from the Alexandria database", "slab": {"atoms": 60, "thickness_A": 19.8, "surface_cell": {"a": 7.68, "b": 13.8, "gamma": 90.3}}}, "ground_state": {"method": "r²SCAN+rVV10", "program": "dft", "energy_above_hull_meV_per_atom": 54, "magnetic_order": "none"}, "notes_on_the_results": {"notes": ["Relaxing forms new Ba–P bonds of 3.00 Å in place of severed ones.", "It moves P atoms by up to 3.5 Å, so the values are of a face that has rearranged, and may no longer end as it was cut.", "The slab has next to no gap, because its faces have states of their own or charge passes between them. Moments or a larger reconstruction could open a gap and lower the energy.", "HSE06 was run on a mesh that is coarse for a slab with no gap, so its band edges are less sure.", "The cut breaks 5.7 Ba–As (3.27 to 3.62 Å), 2.8 Ba–N (2.77 to 2.85 Å) and 2.8 Ba–P (3.11 to 3.16 Å) bonds per nm², besides 1.9 Ba–As (3.93 to 3.94 Å) contacts, for the two new faces together.", "Another cut of this face, which the learned potential puts about as low or lower, wasn't calculated to the end or failed a check.", "The remaining notes are on the crystal's structure and ground state.", "At its size, the gap in r²SCAN+rVV10 is typically 20 to 40% too narrow, by our tests, and can be under half the real one."]}, "run_times": {"this_property": ["The learned potential PET-OMat, first guess at the structure, which DFT may not use (20 atoms): 8 s on 4 vCPUs (Intel Xeon).", "The learned potential PET-OMat, screening and relaxations of candidate slabs, 4 runs (at most 128 atoms): from 58 s (1 face) to 7.3 min (14 faces) on 16 vCPUs (Intel Xeon), summing to 11 min.", "r²SCAN+rVV10 relaxation in a fixed cell, 9 runs (cell with vacuum): from 55 s (40 atoms, 6 k-points, 7 steps) to 12 min (60 atoms, 15 k-points, 12 steps) on 16 vCPUs, summing to 30 min.", "r²SCAN+rVV10 single point, 24 runs: from 14 s (20 atoms, 60 k-points) to 10 min (80 atoms, 28 k-points, cell with vacuum) on 16 vCPUs, summing to 82 min.", "r²SCAN+rVV10 single point with band energies, 4 runs: from 15 s (20 atoms, 24 k-points, bands at 1 k-point) to 11 min (60 atoms, 32 k-points, bands at 17 k-points, cell with vacuum) on 16 vCPUs (Intel Xeon), summing to 15 min.", "HSE06 single point with band energies (20 atoms, 18 k-points, bands at 2 k-points): 34 s on 32 vCPUs (Intel Xeon).", "HSE06 single point (40 atoms, 6 k-points, cell with vacuum): 4.3 min on 16 vCPUs (Intel Xeon).", "Together these used 38 vCPU-hours.", "These runs were for 6 cuts of its faces together."]}}